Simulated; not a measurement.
{"material": "amorphous Mg₀.₈Ti₀.₂O₁.₂ on GaN", "family": "amorphous insulators on GaN and silicon carbide", "design": {"channel": "GaN", "host": "Mg", "guest": "Ti", "share": 0.2, "nitrogen": 0}, "what": "one cell of amorphous Mg₀.₈Ti₀.₂O₁.₂", "formula": "Mg44Ti11O66", "method": "Quenched from the melt with the learned potential PET-MAD, which also gave the vibrations, and relaxed with its cell in r²SCAN (our DFT code). The gap with vibrations is from one snapshot, so its difference from the gap at rest is noisy. A gap is at Γ. It passes over one filled level for every 20 anions, and up to as many empty ones that are spread over fewer than ten atoms. The optical permittivity is from r²SCAN in VASP.", "check_against_measurements": {"summary": "Barriers for holes were compared with 18 photoemission values from three groups, mostly of simple oxides on GaN. A change of insulator within one group's values was 0.63 eV off, against 1.03 eV for predicting no change, but among the metal oxides alone it was hardly better than predicting no change. Barriers for electrons failed the same check (1.6 eV off, no better than no change), and oxynitrides, the interface's own dipole and the other properties are unchecked.", "properties": {"barrier for holes": {"bar": "missed, with an error in a change of 0.63 eV, where 0.5 was allowed and predicting no change gives 1.03", "least_change_taken_as_resolved": "0.65 eV"}}, "failed": {"barrier for electrons": "an error in a change of 1.63 eV, against a bar of 0.50 and 1.60 for predicting no change"}}, "known_limit": "Against 12 measured cases on GaN and SiC, ten of this method's conduction edges were within about 0.8 eV, as often high as low. MgO's was about 3 eV too low, and that of an oxide of Al and Ti 1.5 eV too high. So a change in the barrier for electrons between insulators was no better than predicting none.", "caveats": ["By our own rule, a cell is partly crystallised if its cations' strongest Bragg peak is over half a perfect crystal's. Glassy ones have 0.15 to 0.4 of it, and some lie between.", "The hybrid's gaps of these glasses can miss those of real films by about 2 eV either way. Silica's is 9.9 eV against a measured 8.9 (Afanas'ev and Stesmans, 2000), and MgO's barriers on GaN are 2.3 eV for holes and 0.1 for electrons, against a measured 1.2 and 2.8 (Supardan and colleagues, 2019)."], "quench_ps": 14.4, "partly_crystallised": false, "density_g_cm3": 3.276, "optical_permittivity_zz": 3.402, "gap_ev": {"r2scan": 3.762, "hse06": 5.122, "dielectric_dependent_pbe0": 6.357, "dielectric_dependent_pbe0_with_vibrations": 6.021}, "cations": {"Mg": {"anions_around": 5.114, "median_bond_angstrom": 2.048}, "Ti": {"anions_around": 5.182, "median_bond_angstrom": 1.912}}, "largest_force_left_ev_angstrom": 0.033, "structure_from_learned_potential": {"lattice_angstrom": [[11.046, 0.0, 0.0], [0.0, 11.046, 0.0], [0.0, 0.0, 11.046]], "sites_fractional": [["O", 0.6921, 0.8179, 0.0965], ["Ti", 0.5779, 0.9935, 0.6605], ["O", 0.0904, 0.4054, 0.8077], ["Mg", 0.9871, 0.5313, 0.8983], ["Mg", 0.7107, 0.7328, 0.2595], ["Mg", 0.6791, 0.7004, 0.6004], ["Mg", 0.0996, 0.8325, 0.822], ["O", 0.8557, 0.7489, 0.616], ["O", 0.5074, 0.2516, 0.1222], ["O", 0.9007, 0.9811, 0.1186], ["Mg", 0.6992, 0.3723, 0.8646], ["Mg", 0.2125, 0.4645, 0.1082], ["Ti", 0.232, 0.8755, 0.5865], ["Mg", 0.9899, 0.3329, 0.4521], ["O", 0.8689, 0.3821, 0.9008], ["O", 0.7486, 0.2868, 0.7067], ["Mg", 0.9938, 0.6184, 0.635], ["O", 0.609, 0.4029, 0.2979], ["Mg", 0.8052, 0.146, 0.5931], ["Ti", 0.2565, 0.4675, 0.5222], ["O", 0.1811, 0.3364, 0.4799], ["Mg", 0.4369, 0.771, 0.7288], ["Mg", 0.2601, 0.2026, 0.0741], ["Ti", 0.4782, 0.0924, 0.2483], ["Mg", 0.9457, 0.8545, 0.2414], ["O", 0.9607, 0.4724, 0.3331], ["Mg", 0.5972, 0.5359, 0.1684], ["Ti", 0.2413, 0.9391, 0.317], ["O", 0.4183, 0.5207, 0.1339], ["O", 0.2569, 0.7557, 0.6932], ["Ti", 0.9622, 0.2936, 0.0145], ["O", 0.3697, 0.5037, 0.3997], ["Mg", 0.0395, 0.0703, 0.4788], ["O", 0.8414, 0.6358, 0.9382], ["O", 0.2922, 0.3638, 0.9623], ["O", 0.6318, 0.1207, 0.5339], ["O", 0.4496, 0.7985, 0.0092], ["Mg", 0.3385, 0.0561, 0.7844], ["O", 0.0333, 0.1922, 0.3528], ["O", 0.0589, 0.6592, 0.7935], ["O", 0.4968, 0.9338, 0.7972], ["O", 0.7167, 0.5627, 0.4892], ["Mg", 0.0804, 0.115, 0.7369], ["Mg", 0.0742, 0.6012, 0.368], ["Mg", 0.2113, 0.2194, 0.3401], ["Mg", 0.6037, 0.2688, 0.4332], ["O", 0.1774, 0.6101, 0.2238], ["Mg", 0.3315, 0.9381, 0.0405], ["O", 0.2963, 0.816, 0.1882], ["O", 0.9642, 0.1635, 0.872], ["O", 0.2999, 0.0706, 0.2148], ["O", 0.9287, 0.9069, 0.8743], ["Mg", 0.816, 0.8572, 0.7493], ["O", 0.7646, 0.5777, 0.2075], ["Mg", 0.3433, 0.646, 0.2848], ["Mg", 0.9388, 0.3165, 0.7435], ["Mg", 0.9357, 0.5509, 0.1686], ["O", 0.5429, 0.2917, 0.8648], ["O", 0.0583, 0.8914, 0.5498], ["O", 0.8647, 0.0114, 0.4872], ["O", 0.7851, 0.3232, 0.4653], ["O", 0.4743, 0.9631, 0.3546], ["O", 0.4352, 0.2153, 0.3736], ["Mg", 0.785, 0.4721, 0.3488], ["Mg", 0.5406, 0.5394, 0.4466], ["O", 0.3465, 0.0922, 0.9571], ["O", 0.9722, 0.7393, 0.3806], ["O", 0.2197, 0.6288, 0.9874], ["O", 0.9915, 0.7276, 0.1185], ["O", 0.5608, 0.3928, 0.5747], ["O", 0.8479, 0.2551, 0.1256], ["Mg", 0.4006, 0.089, 0.5028], ["O", 0.5305, 0.6987, 0.302], ["O", 0.0868, 0.9499, 0.2834], ["O", 0.7873, 0.8653, 0.3345], ["Mg", 0.5907, 0.887, 0.9456], ["Mg", 0.9701, 0.1262, 0.2095], ["O", 0.0792, 0.1742, 0.0714], ["O", 0.6721, 0.7715, 0.8174], ["Mg", 0.0315, 0.0151, 0.9939], ["O", 0.424, 0.6163, 0.8247], ["O", 0.9105, 0.4603, 0.629], ["O", 0.4561, 0.1251, 0.6696], ["O", 0.6598, 0.1142, 0.2732], ["Ti", 0.908, 0.8453, 0.4861], ["Mg", 0.5201, 0.1392, 0.975], ["Mg", 0.4899, 0.5181, 0.6952], ["O", 0.6807, 0.5275, 0.7473], ["Mg", 0.4987, 0.8284, 0.1764], ["Mg", 0.566, 0.2547, 0.691], ["Mg", 0.4027, 0.6362, 0.9938], ["Mg", 0.4675, 0.3852, 0.999], ["O", 0.231, 0.047, 0.4571], ["O", 0.6287, 0.872, 0.5499], ["O", 0.5026, 0.6631, 0.5831], ["Mg", 0.7202, 0.9969, 0.1362], ["Mg", 0.6937, 0.9954, 0.415], ["O", 0.6777, 0.0546, 0.9719], ["O", 0.1579, 0.8791, 0.9947], ["Mg", 0.4183, 0.3685, 0.2626], ["O", 0.6161, 0.5052, 0.9887], ["O", 0.509, 0.9965, 0.1164], ["Ti", 0.7526, 0.4272, 0.5944], ["Ti", 0.2402, 0.3488, 0.8046], ["O", 0.3113, 0.4568, 0.6868], ["Mg", 0.815, 0.0696, 0.8721], ["Mg", 0.4715, 0.8097, 0.4636], ["O", 0.982, 0.1932, 0.6129], ["O", 0.2574, 0.3242, 0.2067], ["Ti", 0.1619, 0.7359, 0.098], ["Mg", 0.6779, 0.2674, 0.184], ["O", 0.7375, 0.0174, 0.7221], ["O", 0.1367, 0.5773, 0.5301], ["Mg", 0.8615, 0.8029, 0.0133], ["Mg", 0.2356, 0.611, 0.7933], ["Ti", 0.6914, 0.6207, 0.8862], ["O", 0.3981, 0.9194, 0.5909], ["O", 0.2311, 0.2018, 0.752], ["O", 0.0317, 0.4444, 0.0587], ["O", 0.1818, 0.9705, 0.7352], ["O", 0.2794, 0.8023, 0.4241]]}, "structure_after_r2scan": {"lattice_angstrom": [[10.93, 0.195, 0.193], [0.195, 11.006, 0.144], [0.193, 0.144, 11.182]], "sites_fractional": [["O", 0.6923, 0.8221, 0.1042], ["Ti", 0.5815, 0.9922, 0.6567], ["O", 0.0859, 0.4, 0.807], ["Mg", 0.9872, 0.5291, 0.8991], ["Mg", 0.7119, 0.7287, 0.2625], ["Mg", 0.6834, 0.6958, 0.5944], ["Mg", 0.0998, 0.83, 0.8248], ["O", 0.8582, 0.7427, 0.6164], ["O", 0.5083, 0.2539, 0.121], ["O", 0.8993, 0.985, 0.1221], ["Mg", 0.6957, 0.3694, 0.8613], ["Mg", 0.2134, 0.4688, 0.1079], ["Ti", 0.2302, 0.8772, 0.5882], ["Mg", 0.9924, 0.333, 0.4571], ["O", 0.8642, 0.3834, 0.9], ["O", 0.7471, 0.282, 0.7074], ["Mg", 0.9965, 0.6115, 0.6399], ["O", 0.6075, 0.4009, 0.2983], ["Mg", 0.805, 0.146, 0.5829], ["Ti", 0.259, 0.4624, 0.5265], ["O", 0.1857, 0.3335, 0.4837], ["Mg", 0.437, 0.773, 0.7245], ["Mg", 0.2564, 0.2059, 0.0769], ["Ti", 0.4801, 0.0926, 0.249], ["Mg", 0.9451, 0.8586, 0.2444], ["O", 0.9617, 0.4731, 0.3343], ["Mg", 0.596, 0.5382, 0.1667], ["Ti", 0.2379, 0.9423, 0.3177], ["O", 0.4183, 0.5186, 0.1305], ["O", 0.2577, 0.7532, 0.6919], ["Ti", 0.9603, 0.2954, 0.0142], ["O", 0.3684, 0.5054, 0.4014], ["Mg", 0.039, 0.07, 0.4759], ["O", 0.8439, 0.6383, 0.9391], ["O", 0.2886, 0.3662, 0.9617], ["O", 0.6314, 0.1188, 0.5282], ["O", 0.4526, 0.7998, 0.0139], ["Mg", 0.3401, 0.0536, 0.788], ["O", 0.0347, 0.1978, 0.3528], ["O", 0.0603, 0.656, 0.7935], ["O", 0.4954, 0.931, 0.7937], ["O", 0.7172, 0.559, 0.4833], ["Mg", 0.0834, 0.1147, 0.733], ["Mg", 0.0736, 0.5952, 0.3696], ["Mg", 0.2135, 0.2209, 0.3415], ["Mg", 0.5974, 0.2716, 0.4359], ["O", 0.1794, 0.612, 0.2258], ["Mg", 0.3285, 0.9398, 0.0443], ["O", 0.2914, 0.8209, 0.1909], ["O", 0.9642, 0.1611, 0.8708], ["O", 0.2984, 0.0746, 0.2201], ["O", 0.9258, 0.9046, 0.8751], ["Mg", 0.8204, 0.8483, 0.7519], ["O", 0.7641, 0.5733, 0.2054], ["Mg", 0.3356, 0.6601, 0.2974], ["Mg", 0.9361, 0.3133, 0.7441], ["Mg", 0.9385, 0.5497, 0.1699], ["O", 0.5368, 0.2968, 0.8638], ["O", 0.0564, 0.8939, 0.5586], ["O", 0.8663, 0.0131, 0.4729], ["O", 0.7855, 0.3177, 0.4665], ["O", 0.4837, 0.9602, 0.352], ["O", 0.4321, 0.2152, 0.3734], ["Mg", 0.7841, 0.4629, 0.3443], ["Mg", 0.5391, 0.5431, 0.4447], ["O", 0.3446, 0.0945, 0.9583], ["O", 0.9899, 0.7476, 0.3839], ["O", 0.22, 0.6325, 0.9896], ["O", 0.9887, 0.7285, 0.1233], ["O", 0.5595, 0.394, 0.5759], ["O", 0.8471, 0.2602, 0.1294], ["Mg", 0.396, 0.0911, 0.5072], ["O", 0.5288, 0.6946, 0.3017], ["O", 0.0811, 0.9598, 0.2875], ["O", 0.7877, 0.8517, 0.3443], ["Mg", 0.5891, 0.889, 0.9419], ["Mg", 0.9733, 0.1261, 0.2154], ["O", 0.0776, 0.174, 0.0692], ["O", 0.6732, 0.7703, 0.823], ["Mg", 0.0257, 0.019, 0.9922], ["O", 0.4251, 0.6185, 0.8254], ["O", 0.9124, 0.4541, 0.6224], ["O", 0.4566, 0.1265, 0.6698], ["O", 0.6606, 0.1106, 0.2663], ["Ti", 0.9107, 0.8447, 0.4866], ["Mg", 0.5169, 0.1431, 0.9765], ["Mg", 0.4908, 0.5197, 0.6961], ["O", 0.6845, 0.5284, 0.7423], ["Mg", 0.5042, 0.8303, 0.1759], ["Mg", 0.5629, 0.2551, 0.6943], ["Mg", 0.4055, 0.6403, 0.9934], ["Mg", 0.4644, 0.3895, 0.0004], ["O", 0.229, 0.0464, 0.4582], ["O", 0.631, 0.8694, 0.5505], ["O", 0.5042, 0.664, 0.5816], ["Mg", 0.7177, 0.0019, 0.1264], ["Mg", 0.6939, 0.9935, 0.4098], ["O", 0.6769, 0.054, 0.9615], ["O", 0.156, 0.8811, 0.996], ["Mg", 0.4145, 0.3731, 0.2614], ["O", 0.6175, 0.5057, 0.9863], ["O", 0.5075, 0.001, 0.1152], ["Ti", 0.7529, 0.4244, 0.591], ["Ti", 0.2397, 0.3451, 0.8074], ["O", 0.3116, 0.4571, 0.691], ["Mg", 0.8151, 0.0697, 0.8575], ["Mg", 0.473, 0.812, 0.4642], ["O", 0.9811, 0.1885, 0.6113], ["O", 0.2562, 0.3268, 0.2066], ["Ti", 0.1604, 0.7382, 0.1009], ["Mg", 0.6748, 0.269, 0.1841], ["O", 0.7417, 0.0113, 0.7138], ["O", 0.1371, 0.574, 0.5291], ["Mg", 0.8598, 0.8013, 0.0168], ["Mg", 0.2408, 0.6099, 0.7961], ["Ti", 0.6977, 0.6164, 0.8823], ["O", 0.3976, 0.9217, 0.5896], ["O", 0.2317, 0.2008, 0.7513], ["O", 0.0305, 0.4436, 0.0563], ["O", 0.1849, 0.9684, 0.738], ["O", 0.284, 0.8039, 0.4249]]}, "run_times": ["r²SCAN and HSE06 on the channel's crystal in our DFT code (4 atoms): 11 s on 16 vCPUs (Intel Xeon).", "melt, quench and vibrations of the glass with PET-MAD, 6 runs (121 atoms): 2,128 to 2,316 s each on 4 vCPUs (Intel Xeon).", "r²SCAN relaxation of the glass in our DFT code, 6 runs (121 atoms): 123 to 531 s each on 16 vCPUs (AMD EPYC, Intel Xeon).", "levels of the glass in our DFT code, once with HSE06 and twice with dielectric-dependent PBE0, 6 runs (121 atoms): 325 to 591 s each on 16 vCPUs (AMD EPYC, Intel Xeon).", "melt and quench of the insulator on the channel with PET-MAD, 10 runs (309 atoms): 730 to 3,149 s each on 16 vCPUs (AMD EPYC, Intel Xeon).", "r²SCAN relaxation of the stack in our DFT code, 10 runs (399 atoms): 461 to 1,202 s each on 16 vCPUs (AMD EPYC, Intel Xeon)."]}